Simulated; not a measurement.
{"reaction": "[ZnF₂(H₂O)₄] + F⁻ ⇌ [ZnF₃(H₂O)₂]⁻ + 2 H₂O", "what": "Binding of F⁻, to give Zn(II) with 3 × fluoride, at a net charge of −1", "ligand": {"name": "fluoride", "as_a_neutral_molecule": "HF", "SMILES_without_its_movable_protons,_and_with_its_donors_numbered": "[F-:1]"}, "about": "An equilibrium in water at 25 °C and infinite dilution, of the sort that decides what wet etches, cleans and polishes dissolve and keep in solution. A complex here has one central atom, and is given in its lowest form found, with whatever number of bound waters that has. Ions and ligands are crossed to fill series, so many of these species would really precipitate, polymerise or react further, or form too slowly to be seen, and none of that is considered.", "series": ["Binding of F⁻, to give M(II) with 3 × fluoride, at a net charge of −1", "Binding of L, with a charge of −1, to give Zn(II) with 3 × L, at a net charge of −1", "Binding of F⁻, to give Zn(II) with n × fluoride, at a net charge of +2 − n"], "method": {"solvent": "There are two models of the water, both inside a continuum. The fuller one gives each solute 12 explicit outer waters, beyond any that are bound to its centre. The other has no outer waters. The continuum has no hydrogen bonds, and hydrates small or highly charged ions too weakly, so without outer waters a reaction that neutralises charge is often too favourable by many powers of ten.", "structures": "The learned potential OrbMol-v2, with a cheap continuum and corrections from DFT, searched the number of bound waters, the donors, the protons' places, the shape and the conformation. The lowest forms were then relaxed in B3LYP-D4 by PySCF, in C-PCM water with SMD's radii, with def2-SVP on H to F, def2-TZVP on heavier atoms (less the main groups' f functions), and diffuse functions on N, chalcogens and halogens. They were ranked by their free energy in ωB97M-V, the main method, less 8 kJ/mol for each bound water, which is our estimate of its gain from outer waters. The lowest was given outer waters, as were any close second and any likely form with one or two more bound waters, which may last only among outer ones. The lowest of those was then taken, by that method and the potential's vibrations, or by DFT's own where those were in doubt. It's used in every method. The model with no outer waters uses the form from which that cluster was begun, which needn't be its own lowest. Except under its clusters, a species is described below as it is with no outer waters.", "outer_waters": "The learned potential searched about 250 arrangements of the outer waters on that form, and B3LYP-D4 relaxed the whole of the likeliest cluster in which the solute keeps its protons and ligands. Its vibrations are from one-sided differences of DFT's forces, less the potential's estimate of their anharmonic error. A solute X has the chemical potential of X(H₂O)₁₂, less that of (H₂O)₁₂ at a twelfth of the liquid's concentration. One minimum so stands for the liquid's many arrangements. Bound waters may come off as it relaxes, which leaves more than 12 outer ones, and those further ones are subtracted at water's own chemical potential. The solute's conformation isn't searched again among the waters, so it may keep an inner hydrogen bond that they would really open. A free ligand, or an ion with only water's ligands, usually has the mean of two or three independent searches. Any CCSD(T) value with outer waters is ωB97M-V's, plus what CCSD(T) changes in the reaction without them, in which each proton is for this counted as H₃O⁺ less H₂O. There is none if a species has another form among the waters.", "free_energies": "All methods share the terms for nuclear motion: a rigid rotor with B3LYP-D4's unscaled harmonic vibrations, from differences of its forces, with Grimme's free-rotor entropy for modes under about 100 cm⁻¹. Small imaginary wavenumbers, which waters' nearly free turns often give, count as real. The terms include the spin's multiplicity and the symmetry number, which for a complex and its clusters is that of its donors on the nearest ideal polyhedron, halved if it's chiral and its ligand isn't. A linear complex has the whole molecule's, if that is larger. Other forms, conformers and orbital degeneracy aren't counted. Solutes are at 1 mol/L, and water is the pure liquid.", "energies": "Final energies are single points by PySCF, in the def2-TZVPD basis with density fitting, in SMD's continuum of water at 25 °C, with SMD18's radii for Br and I and at least 2 Å for each metal. Elements past Kr have def2's scalar-relativistic core potentials, and there is no other relativity, no spin–orbit coupling and no counterpoise correction. The second continuum is C-PCM, with 1.2 times the van der Waals radii (1.32 Å for H, and at least 2.4 Å for metals) and no surface tensions. The values in a vacuum are on the same structures. There most ions with two or more negative charges don't bind their last electrons, which only the basis holds in. CCSD(T) is a composite estimate of its basis limit in a vacuum, with ωB97M-V's solvation energy added: Hartree–Fock in quadruple zeta, MP2's correlation extrapolated from triple and quadruple zeta (both by PySCF), and Psi4's DLPNO-CCSD(T) less its local MP2 in triple zeta, with its normal cut-offs, but for a tight one on pairs and looser ones on triples. The bases are jun-cc-pV(n+d)Z for H, B to F and Al to Cl, cc-pwCVnZ for the d block, and aug-cc-pwCVnZ less its highest diffuse shell for the heavier p block, with core potentials from Cu on. The d block's outer cores and the heavier p block's d shells are correlated, and other cores are frozen. On 14 small reactions of ours, the local approximation was 0.014 eV (0.6% of their mean size) from canonical CCSD(T) on average, and at most 0.04 eV (3%), and bound every complex a little too weakly.", "water": "With outer waters, a water molecule's chemical potential is the step from (H₂O)₁₂ to (H₂O)₁₃, by the means of about 16 searches of each. Without them, it's that of one molecule in the continuum, at 55.34 mol/L.", "properties": "Charges, spins and Wiberg's bond orders are of ωB97M-V's orbitals in SMD, in intrinsic atomic orbitals that are built on the free atoms' Hartree–Fock orbitals. The frontier levels are that calculation's too, where the lowest empty one is often a diffuse state, and the dipole is about the centre of mass.", "tests": "Of 464 species that were searched again with twice the starts, 13 came out over 14 kJ/mol lower with outer waters, which is 2.5 powers of ten in a constant, and 13 as much higher. The largest fall was 25 kJ/mol. Of 925 searches of outer waters on ions that had several, 1 ended over 25 kJ/mol above their middle one, or the lower of two. Such a stray is left out, but wouldn't be noticed in a complex with a ligand, which nearly always has only one. In 189 reactions with no outer waters, ωB97M-V/def2-QZVPPD was 2.9 kJ/mol from the main method on average (4.2% of their free energies' mean size). In 189 reactions with no outer waters, ωB97M-V by Psi4 was 0.9 kJ/mol from the main method on average (1.3% of their free energies' mean size).", "runs": "The runs below include those on rival forms, whose warnings needn't apply to the forms that are used."}, "results": [{"model": "with 12 outer waters", "equation": "[ZnF₂(H₂O)₄] + F⁻ ⇌ [ZnF₃(H₂O)₂]⁻ + 2 H₂O", "known_error": "Against 553 binding constants that were measured, or follow from measured constants, ωB97M-V's values with 12 outer waters were 2.5 powers of ten off on average (50% of their mean size), with a mean error of +1.8. The other methods' average misses were: PBE0-D3(BJ) 3.3, r²SCAN-D4 2.9, CCSD(T) 2.5 (on 131). Between like-charged cases that differ only in the ion or the ligand, the 2741 changes were off by 67% of their measured mean size, and 92% of the 1754 of a power of ten or more had the right sign. Within one oxidation state, the 2708 changes were off by 67% of their measured mean size, and 92% of the 1736 of a power of ten or more had the right sign. The check of ωB97M-V, whose marks were 2 powers of ten, 50% and 85%, was missed. For the 270 with a ligand that we class, like this one, as binding by one donor, the mean error was +0.3, with a standard deviation of 1.9. For the 16 with this case's charges, the mean error was −0.1, with a standard deviation of 2.0. For the 45 with this ion, the mean error was +2.7, with a standard deviation of 2.1. For the 44 with this ligand, the mean error was +0.1, with a standard deviation of 1.5.", "scatter": "Independent searches of one solute's outer waters scatter by about 6 kJ/mol, which here is a standard deviation of about 1.5 in the value.", "log₁₀ K of binding": {"ωB97M-V": -1.3, "PBE0-D3(BJ)": 0.0, "r²SCAN-D4": -1.4, "CCSD(T)": 1.0}, "agreement": "The 4 methods differ in sign, and span 2.4, or 185% of ωB97M-V's value. They share the structures and the model of the water, whose errors aren't in that spread."}, {"model": "with no outer waters", "equation": "[ZnF₂(H₂O)₄] + F⁻ ⇌ [ZnF₃(H₂O)₂]⁻ + 2 H₂O", "known_error": "Against 553 binding constants that were measured, or follow from measured constants, ωB97M-V's values with no outer waters were 9.3 powers of ten off on average (185% of their mean size), with a mean error of +9.3. The other methods' average misses were: PBE0-D3(BJ) 10.0, r²SCAN-D4 10.1, LC-ωPBE-D3(BJ) 10.4, CCSD(T) 9.1 (on 188). Between like-charged cases that differ only in the ion or the ligand, the 2741 changes were off by 121% of their measured mean size, and 93% of the 1754 of a power of ten or more had the right sign. Within one oxidation state, the 2708 changes were off by 120% of their measured mean size, and 93% of the 1736 of a power of ten or more had the right sign. The check of ωB97M-V, whose marks were 2 powers of ten, 50% and 85%, was missed. For the 270 with a ligand that we class, like this one, as binding by one donor, the mean error was +6.9, with a standard deviation of 5.1. For the 16 with this case's charges, the mean error was +8.7, with a standard deviation of 4.2. For the 45 with this ion, the mean error was +8.0, with a standard deviation of 5.3. For the 44 with this ligand, the mean error was +14.4, with a standard deviation of 3.7.", "log₁₀ K of binding": {"ωB97M-V": 11.7, "PBE0-D3(BJ)": 12.3, "r²SCAN-D4": 12.0, "LC-ωPBE-D3(BJ)": 12.2, "CCSD(T)": 14.0}, "agreement": "The 5 methods agree in sign, and span 2.3, or 20% of ωB97M-V's value. They share the structures and the model of the water, whose errors aren't in that spread.", "in_another_continuum": {"ωB97M-V in C-PCM": 11.3}}], "free_energy's_parts_kJ_per_mol": {"ωB97M-V energy in a vacuum": -149.9, "ωB97M-V SMD solvation": 112.1, "B3LYP-D4 nuclear motion, with spin and symmetry": -29.1, "total with no outer waters": -66.9, "ωB97M-V change to the model with outer waters": 74.2, "total with 12 outer waters": 7.3}, "species": [{"species": "[ZnF₂(H₂O)₄]", "spin": "singlet", "coordination_number": 6, "shape": "octahedral", "opposite_each_other": ["F and F", "H₂O and H₂O", "H₂O and H₂O"], "bonds_to_the_centre": [{"donor": "F", "B3LYP-D4_lengths_Å": [1.94, 1.942], "ωB97M-V_bond_orders": [0.16, 0.16]}, {"donor": "H₂O", "B3LYP-D4_lengths_Å": [2.219, 2.22, 2.232, 2.233], "ωB97M-V_bond_orders": [0.09, 0.09, 0.09, 0.09]}], "ωB97M-V_charges_e": {"Zn": 1.58, "F, on average": -0.89, "H₂O, on average": 0.05}, "most_positive_proton": {"on": "O", "ωB97M-V_charge_e": 0.426, "B3LYP-D4_bond_length_Å": 0.971}, "ωB97M-V_levels_eV": {"highest filled": -10.837, "lowest empty": 0.611}, "ωB97M-V_dipole_D": 5.42, "ωB97M-V_SMD_solvation_energy_kJ_per_mol": -162.0, "CCSD_T1_diagnostic": 0.0119, "B3LYP-D4_zero_point_energy_kJ_per_mol": 258.5, "symmetry_number": 8, "searched": {"relaxations by the learned potential": 264, "constitutions ranked by DFT": 15, "forms that DFT began to relax": 7}, "other_forms": [{"form": "[ZnF₂(H₂O)₃]", "spin": "singlet", "shape": "trigonal bipyramidal", "donors": {"F": 2, "H₂O": 3}, "free_energy_above_it_with_no_outer_waters_kJ_per_mol": {"ωB97M-V": -5.4, "PBE0-D3(BJ)": -9.6, "r²SCAN-D4": -2.1, "LC-ωPBE-D3(BJ)": -11.7}}, {"form": "[ZnF₂(H₂O)₂]", "spin": "singlet", "shape": "tetrahedral", "donors": {"F": 2, "H₂O": 2}, "free_energy_above_it_with_no_outer_waters_kJ_per_mol": {"ωB97M-V": -6.1, "PBE0-D3(BJ)": -14.0, "r²SCAN-D4": 0.7, "LC-ωPBE-D3(BJ)": -18.3}}], "forms_compared_with_outer_waters": {"about": "Each is from its own search, and as DFT left it. Their free energies are by ωB97M-V and the learned potential's vibrations, and are unsure by about 10 kJ/mol. ", "forms": [{"form": "[ZnF₂(H₂O)₄]", "spin": "singlet", "shape": "octahedral", "donors": {"F": 2, "H₂O": 4}, "free_energy_kJ_per_mol": 0}, {"form": "[ZnF₂(H₂O)₃]", "spin": "singlet", "shape": "trigonal bipyramidal", "donors": {"F": 2, "H₂O": 3}, "free_energy_kJ_per_mol": 5}]}, "its_clusters_with_outer_waters": [{"hydrogen_bonds_given_to_the_outer_waters": 7, "hydrogen_bonds_taken_from_them": 7, "ωB97M-V_charge_on_them_e": -0.01, "B3LYP-D4_bonds_to_the_centre_Å": {"F": [2.073, 2.088], "H₂O": [2.096, 2.14, 2.151, 2.177]}, "ωB97M-V_chemical_potential_less_that_with_no_outer_waters_kJ_per_mol": -50.3}]}, {"species": "F⁻", "spin": "singlet", "ωB97M-V_most_negative_donor's_charge_e": -1.0, "ωB97M-V_levels_eV": {"highest filled": -10.196, "lowest empty": 3.901}, "ωB97M-V_dipole_D": 0.0, "ωB97M-V_SMD_solvation_energy_kJ_per_mol": -358.7, "CCSD_T1_diagnostic": 0.0207, "B3LYP-D4_zero_point_energy_kJ_per_mol": 0.0, "symmetry_number": 1, "its_clusters_with_outer_waters": [{"hydrogen_bonds_given_to_the_outer_waters": 0, "hydrogen_bonds_taken_from_them": 5, "ωB97M-V_charge_on_them_e": -0.36, "ωB97M-V_chemical_potential_less_that_with_no_outer_waters_kJ_per_mol": -73.5}, {"hydrogen_bonds_given_to_the_outer_waters": 0, "hydrogen_bonds_taken_from_them": 4, "ωB97M-V_charge_on_them_e": -0.35, "ωB97M-V_chemical_potential_less_that_with_no_outer_waters_kJ_per_mol": -68.4}, {"hydrogen_bonds_given_to_the_outer_waters": 0, "hydrogen_bonds_taken_from_them": 4, "ωB97M-V_charge_on_them_e": -0.33, "ωB97M-V_chemical_potential_less_that_with_no_outer_waters_kJ_per_mol": -70.5}]}, {"species": "[ZnF₃(H₂O)₂]⁻", "spin": "singlet", "coordination_number": 5, "shape": "trigonal bipyramidal", "opposite_each_other": ["H₂O and H₂O"], "bonds_to_the_centre": [{"donor": "F", "B3LYP-D4_lengths_Å": [1.927, 1.928, 1.933], "ωB97M-V_bond_orders": [0.16, 0.16, 0.16]}, {"donor": "H₂O", "B3LYP-D4_lengths_Å": [2.267, 2.268], "ωB97M-V_bond_orders": [0.08, 0.08]}], "ωB97M-V_charges_e": {"Zn": 1.59, "F, on average": -0.89, "H₂O, on average": 0.04}, "most_positive_proton": {"on": "O", "ωB97M-V_charge_e": 0.423, "B3LYP-D4_bond_length_Å": 0.971}, "ωB97M-V_levels_eV": {"highest filled": -11.111, "lowest empty": 0.803}, "ωB97M-V_dipole_D": 3.31, "ωB97M-V_SMD_solvation_energy_kJ_per_mol": -347.0, "CCSD_T1_diagnostic": 0.013, "B3LYP-D4_zero_point_energy_kJ_per_mol": 135.9, "symmetry_number": 6, "searched": {"relaxations by the learned potential": 352, "constitutions ranked by DFT": 13, "forms that DFT began to relax": 11}, "other_forms": [{"form": "[ZnF₃(H₂O)]⁻", "spin": "singlet", "shape": "tetrahedral", "donors": {"F": 3, "H₂O": 1}, "free_energy_above_it_with_no_outer_waters_kJ_per_mol": {"ωB97M-V": -10.2, "PBE0-D3(BJ)": -14.2, "r²SCAN-D4": -7.2, "LC-ωPBE-D3(BJ)": -16.3}}], "B3LYP-D4_harmonic_wavenumbers_cm⁻¹": "37i 51 64 97 127 130 132 141 152 184 222 382 386 427 434 446 471 478 1583 1585 3758 3758 3835 3836", "B3LYP-D4_atoms_Å": "Zn 0.000 0.000 0.000; F -1.875 -0.461 -0.085; F 1.121 -0.971 1.231; F 0.638 1.409 -1.150; O 0.541 -1.501 -1.612; O -0.368 1.553 1.611; H 0.256 -2.399 -1.379; H -0.955 2.258 1.294; H -0.830 1.173 2.375; H 0.089 -1.309 -2.449", "forms_compared_with_outer_waters": {"about": "Each is from its own search, and as DFT left it. Their free energies are by ωB97M-V and the learned potential's vibrations, and are unsure by about 10 kJ/mol. ", "forms": [{"form": "[ZnF₃(H₂O)₂]⁻", "spin": "singlet", "shape": "trigonal bipyramidal", "donors": {"F": 3, "H₂O": 2}, "free_energy_kJ_per_mol": 0}, {"form": "[ZnF₃(H₂O)₃]⁻", "spin": "singlet", "shape": "octahedral", "donors": {"F": 3, "H₂O": 3}, "free_energy_kJ_per_mol": 4}, {"form": "[ZnF₃(H₂O)]⁻", "spin": "singlet", "shape": "tetrahedral", "donors": {"F": 3, "H₂O": 1}, "free_energy_kJ_per_mol": 21}]}, "its_clusters_with_outer_waters": [{"hydrogen_bonds_given_to_the_outer_waters": 4, "hydrogen_bonds_taken_from_them": 8, "ωB97M-V_charge_on_them_e": -0.26, "B3LYP-D4_bonds_to_the_centre_Å": {"F": [1.969, 1.972, 2.009], "H₂O": [2.128, 2.133]}, "ωB97M-V_chemical_potential_less_that_with_no_outer_waters_kJ_per_mol": -65.0}], "the_first_cluster's_B3LYP-D4_atoms_Å": "Zn 0.000 0.000 0.000; F -1.946 -0.105 0.487; F 1.289 -1.236 0.829; F 0.276 1.462 -1.295; O -0.214 -1.430 -1.561; O 0.347 1.340 1.623; H -0.461 -2.313 -1.173; H -0.088 2.192 1.397; H -0.038 1.025 2.480; H -0.953 -1.227 -2.191; O -2.353 -1.470 2.724; H -2.239 -0.937 1.901; H -3.120 -2.053 2.525; O -0.732 3.486 0.219; H -0.305 2.899 -0.445; H -1.672 3.214 0.178; O -0.620 0.314 3.968; H -1.312 -0.336 3.716; H -1.073 0.957 4.533; O -3.429 -1.961 -0.708; H -3.308 -1.761 -1.657; H -2.904 -1.253 -0.265; O -2.017 1.750 -2.650; H -2.598 1.962 -1.889; H -1.127 1.662 -2.230; O -0.175 -3.097 2.055; H -0.930 -2.563 2.395; H 0.426 -2.425 1.653; O -2.381 -0.875 -3.119; H -2.328 0.116 -3.034; H -2.345 -1.067 -4.068; O 2.272 -1.408 -2.806; H 2.422 -2.294 -3.165; H 1.387 -1.459 -2.378; O -1.196 -3.700 -0.439; H -0.876 -3.575 0.489; H -2.070 -3.253 -0.467; O 2.939 -0.422 2.738; H 2.602 0.437 3.030; H 2.315 -0.697 2.022; O -4.423 -3.053 1.679; H -4.196 -2.794 0.761; H -4.205 -3.997 1.731; O -3.192 2.145 -0.123; H -4.100 2.192 0.208; H -2.825 1.281 0.186"}], "run_times": ["a search by a learned potential (OrbMol-v2, with a cheap continuum), with single points by B3LYP-D4 in C-PCM water in PySCF, 3 runs (3 to 15 atoms): 18 to 129 s each on 8 vCPUs (AMD EPYC).", "relaxation of the likeliest forms by B3LYP-D4 in C-PCM water, in PySCF, 3 runs (13 to 15 atoms): 108 to 250 s each on 8 vCPUs (AMD EPYC, Intel Xeon).", "a search by a learned potential (OrbMol-v2, with a cheap continuum), with single points and forces by B3LYP-D4 in C-PCM water in PySCF, 2 runs (13 to 15 atoms): 136 to 142 s each on 8 vCPUs (AMD EPYC).", "relaxation of the likeliest forms by B3LYP-D4 in C-PCM water, in PySCF, 2 runs (3 to 10 atoms): 17 to 286 s each on 4 vCPUs (AMD EPYC).", "vibrations by B3LYP-D4 in C-PCM water, in PySCF, 5 runs (3 to 12 atoms): 5 to 183 s each on 4 vCPUs (AMD EPYC).", "def2-TZVPD single points in PySCF, in four functionals in SMD water, and in ωB97M-V also in C-PCM and a vacuum, 9 runs (1 to 15 atoms): 8 to 407 s each on 4 vCPUs (AMD EPYC, Intel Xeon).", "vibrations by B3LYP-D4 in C-PCM water, in PySCF (15 atoms): 165 s on 16 vCPUs (AMD EPYC).", "a search of outer waters by a learned potential (OrbMol-v2, with a cheap continuum), 8 runs (37 to 51 atoms): 407 to 726 s each on 32 vCPUs (AMD EPYC, Intel Xeon).", "relaxation with outer waters by B3LYP-D4 in C-PCM water, in PySCF, 8 runs (37 to 51 atoms): 219 to 625 s each on 16 vCPUs (AMD EPYC, Intel Xeon).", "def2-TZVPD single points in PySCF, in three functionals in SMD water, 5 runs (43 to 51 atoms): 509 to 922 s each on 16 vCPUs (AMD EPYC, Intel Xeon).", "vibrations with outer waters by B3LYP-D4 in C-PCM water, in PySCF, 7 runs (37 to 51 atoms): 590 to 1,658 s each on 32 vCPUs (AMD EPYC, Intel Xeon).", "single point by B3LYP-D4 in C-PCM water, in PySCF (1 atoms): 10 s on 4 vCPUs (AMD EPYC).", "def2-TZVPD single points in PySCF, in three functionals in SMD water, 3 runs (37 atoms): 510 to 528 s each on 8 vCPUs (AMD EPYC).", "a search for forms with more bound waters by a learned potential (OrbMol-v2, with a cheap continuum), with single points by B3LYP-D4 in C-PCM water in PySCF (13 atoms): 31 s on 8 vCPUs (AMD EPYC)."]}